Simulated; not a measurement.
{"material": "amorphous Zr₄₁La₃₀Hf₂₁Sr₈ oxide", "family": "amorphous high-κ oxides", "design": {"base": "Zr", "second": "Hf", "second_percent": 21, "third": "Sr", "third_percent": 8, "fourth": "La", "fourth_percent": 30, "nitrogen": 0}, "nominal_atomic_percent": {"Hf": 7.58, "La": 10.83, "O": 63.9, "Sr": 2.89, "Zr": 14.8}, "method": "One cell of this glass, which learned potentials quenched from the melt and DFT then relaxed. One cell's values scatter about the glass's. Springs kept the hot anions from pairing. So fast a quench leaves more disorder than a real glass has, and the composition may really crystallise or unmix. VASP then calculated the cells in r²SCAN+rVV10 at one k-point, without spin. A cell counts as relaxed if no force is over 0.15 eV/Å. A learned potential proposes how the ions follow a strain or a field, and directions in which it slides are pinned. That can leave one cell's modulus a fifth too high. The moduli are Voigt's averages, an upper bound. Neighbours are counted within 1.32 times the cation's usual distance to its three nearest anions, and their means are over the cations. The mean bond length averages each kind of bond's median. The formation energy is from the elements' crystals and molecules, whose runs had their own cutoff and k-meshes, with no correction. The electrons' responses are plain r²SCAN's. The spectrum is of independent electrons on a finer mesh, with the empty bands raised by HSE06's shift. Tauc's line is fitted where α is 30,000 to 200,000 per cm, and no gap is given where it ends well below the cells' lowest transitions. The index is at 633 nm, from ε∞ in a finite field, with that spectrum's dispersion.", "check_against_measurements": {"summary": "Against measurements on dense films and bulk glasses of oxides and oxynitrides, this method's mean error, and its root-mean-square error in a change, were: density 1% low and 5% (45 cases); Young's modulus 18% low and 21% (29 cases); index 1% high and 3% (34 cases); dielectric constant κ 3% low and 37% (76 cases); Tauc gap 13% low and 23% (31 cases, and 1 with no value). Over amorphous materials of all sorts, they were 1% high and 2% for 50 bond lengths, and 1% high and 13% for 53 coordination numbers. No formation energy or thermal conductivity was compared.", "properties": {"density": {"bar": "met", "least_change_taken_as_resolved": "12%"}, "Young's modulus": {"bar": "missed, with an error in a change of 21% (23% among films), against a bar of 11% and 64% for predicting no change", "least_change_taken_as_resolved": "26%"}, "refractive index": {"bar": "missed, with an error in a change of 4.1% among films, against a bar of 3.5% and 19% for predicting no change", "least_change_taken_as_resolved": "7%"}, "dielectric constant κ": {"bar": "missed, with an error in a change of 37% (45% among films), against a bar of 15% and 90% for predicting no change", "least_change_taken_as_resolved": "57%"}, "Tauc gap": {"bar": "missed, with an error in a change of 23%, against a bar of 9% and 39% for predicting no change", "least_change_taken_as_resolved": "26%"}, "mean bond length": {"bar": "missed, with an error in a change of 2.7% among films, against a bar of 2% and 22% for predicting no change", "least_change_taken_as_resolved": "4%"}, "mean coordination number": {"bar": "missed, with an error in a change of 13% (15% among films), against a bar of 10% and 69% for predicting no change", "least_change_taken_as_resolved": "17%"}}}, "known_limit": "In the comparison with measurements, five of nine films with much La or Zr had a calculated κ of 1.6 to 1.8 times the measured one, though two of LaLuO₃ had a third too little. So a rise in κ that comes from adding either may not be real.", "atoms_in_the_cell": {"Hf": 7, "La": 12, "O": 65, "Sr": 3, "Zr": 15}, "density_g_per_cm3": 6.432, "youngs_modulus_gpa": 115.743, "mean_coordination": 6.568, "mean_bond_length_angstrom": 2.305, "formation_energy_ev_per_atom": -3.691, "static_dielectric_constant": 23.691, "refractive_index": 2.101, "tauc_gap_ev": 5.183, "bulk_modulus_gpa": 103.781, "shear_modulus_gpa": 44.038, "electronic_dielectric_constant": 4.275, "hse06_gap_between_levels_at_gamma_ev": 5.112, "failures": [], "structure_from_the_learned_potential": {"cubic_cell_side_angstrom": 11.323, "positions_angstrom": {"Hf": [[8.351, 9.678, 0.937], [1.148, 0.816, 7.324], [10.008, 2.306, 6.093], [5.312, 9.241, 0.508], [5.359, 4.518, 4.127], [8.345, 11.127, 3.914], [4.639, 0.922, 2.603]], "La": [[9.569, 7.794, 3.693], [0.866, 8.422, 7.35], [3.79, 6.442, 6.234], [4.499, 6.675, 9.792], [4.158, 3.857, 0.951], [5.838, 0.605, 9.746], [7.844, 3.939, 9.42], [0.06, 1.758, 2.777], [0.824, 4.395, 9.222], [6.366, 1.835, 6.157], [8.635, 4.423, 3.488], [5.598, 8.108, 3.667]], "O": [[6.743, 10.841, 0.377], [0.969, 1.799, 9.096], [1.157, 9.363, 10.809], [4.288, 2.967, 3.428], [1.306, 8.178, 2.02], [0.594, 7.524, 4.88], [9.241, 6.155, 5.514], [3.522, 8.581, 11.263], [5.411, 9.288, 5.641], [10.149, 8.993, 8.009], [2.925, 5.847, 0.396], [3.399, 0.19, 10.253], [0.072, 6.153, 10.915], [6.152, 4.641, 2.243], [5.19, 9.452, 9.661], [0.848, 3.389, 0.387], [4.963, 11.223, 7.367], [9.982, 8.627, 1.607], [3.311, 8.886, 4.321], [2.211, 7.544, 9.351], [3.054, 1.534, 1.403], [7.3, 8.164, 0.042], [8.598, 5.501, 0.087], [10.4, 3.828, 4.781], [3.243, 3.086, 10.053], [5.335, 7.465, 1.434], [7.74, 6.632, 2.845], [1.623, 10.324, 5.742], [7.807, 1.772, 10.567], [6.992, 3.603, 4.85], [0.338, 0.673, 0.444], [5.765, 2.704, 8.426], [7.597, 11.311, 5.749], [6.08, 6.188, 5.325], [9.486, 1.455, 4.288], [9.028, 0.153, 1.881], [9.647, 9.843, 4.961], [0.841, 1.745, 5.431], [7.735, 8.537, 6.65], [11.107, 3.637, 7.24], [1.816, 4.835, 5.513], [5.834, 5.102, 10.849], [10.06, 3.668, 10.001], [3.867, 0.688, 4.545], [4.73, 10.267, 2.126], [7.669, 9.396, 2.967], [3.443, 5.212, 8.235], [10.562, 5.449, 2.408], [3.534, 8.936, 7.504], [8.37, 2.619, 7.167], [5.711, 7.202, 7.794], [0.619, 10.71, 2.86], [0.167, 6.223, 7.749], [3.957, 5.998, 3.907], [9.728, 10.119, 10.899], [6.709, 0.958, 3.159], [5.629, 1.952, 0.976], [1.677, 3.248, 3.286], [4.351, 3.849, 5.978], [7.492, 10.554, 8.369], [1.493, 10.504, 8.377], [2.87, 1.922, 7.046], [10.399, 0.556, 7.238], [9.135, 3.0, 1.589], [8.224, 5.94, 8.39]], "Sr": [[9.473, 7.501, 9.879], [10.039, 0.991, 9.823], [1.638, 5.696, 3.055]], "Zr": [[0.058, 10.018, 0.951], [7.571, 6.587, 6.678], [11.195, 5.273, 6.028], [3.916, 3.283, 8.119], [10.416, 4.528, 0.595], [1.682, 7.372, 0.062], [2.972, 9.665, 9.509], [6.943, 6.183, 1.009], [3.723, 10.41, 5.847], [7.626, 1.574, 1.238], [5.954, 9.316, 7.622], [9.004, 10.212, 6.953], [2.601, 2.868, 4.968], [1.43, 9.166, 3.912], [1.998, 1.582, 10.982]]}}, "structure_relaxed_by_dft": {"cubic_cell_side_angstrom": 11.299, "positions_angstrom": {"Hf": [[8.334, 9.647, 0.926], [1.141, 0.795, 7.288], [9.998, 2.303, 6.084], [5.301, 9.222, 0.509], [5.345, 4.514, 4.123], [8.314, 11.093, 3.901], [4.615, 0.926, 2.596]], "La": [[9.55, 7.764, 3.673], [0.88, 8.391, 7.355], [3.733, 6.467, 6.192], [4.495, 6.651, 9.763], [4.143, 3.849, 0.952], [5.817, 0.616, 9.722], [7.831, 3.927, 9.397], [0.041, 1.749, 2.786], [0.846, 4.397, 9.209], [6.368, 1.831, 6.142], [8.622, 4.39, 3.486], [5.565, 8.091, 3.652]], "O": [[6.731, 10.821, 0.386], [0.965, 1.779, 9.078], [1.186, 9.369, 10.81], [4.286, 2.956, 3.404], [1.314, 8.15, 2.047], [0.597, 7.484, 4.899], [9.215, 6.128, 5.479], [3.524, 8.545, 11.238], [5.426, 9.306, 5.616], [10.143, 8.987, 8.001], [2.92, 5.831, 0.369], [3.416, 0.184, 10.263], [0.083, 6.147, 10.893], [6.172, 4.603, 2.246], [5.186, 9.432, 9.632], [0.87, 3.401, 0.381], [4.935, 11.207, 7.371], [9.969, 8.599, 1.587], [3.283, 8.833, 4.375], [2.194, 7.545, 9.329], [3.034, 1.522, 1.412], [7.281, 8.138, 0.026], [8.59, 5.5, 0.077], [10.404, 3.818, 4.765], [3.238, 3.08, 10.016], [5.33, 7.442, 1.428], [7.713, 6.613, 2.852], [1.614, 10.332, 5.758], [7.789, 1.776, 10.55], [6.981, 3.646, 4.89], [0.317, 0.697, 0.449], [5.76, 2.71, 8.397], [7.564, 11.26, 5.737], [6.016, 6.195, 5.31], [9.422, 1.473, 4.284], [9.02, 0.144, 1.882], [9.645, 9.833, 4.928], [0.827, 1.723, 5.4], [7.739, 8.504, 6.618], [11.099, 3.624, 7.222], [1.826, 4.832, 5.5], [5.825, 5.088, 10.827], [10.046, 3.66, 9.986], [3.848, 0.712, 4.552], [4.715, 10.233, 2.137], [7.638, 9.37, 2.942], [3.417, 5.214, 8.192], [10.528, 5.456, 2.406], [3.524, 8.904, 7.466], [8.368, 2.589, 7.19], [5.707, 7.192, 7.772], [0.612, 10.686, 2.864], [0.144, 6.212, 7.748], [3.944, 5.978, 3.856], [9.711, 10.108, 10.87], [6.684, 0.961, 3.159], [5.602, 1.93, 0.962], [1.673, 3.248, 3.274], [4.35, 3.812, 5.946], [7.484, 10.53, 8.353], [1.502, 10.483, 8.378], [2.837, 1.935, 7.032], [10.377, 0.548, 7.218], [9.139, 2.984, 1.587], [8.199, 5.922, 8.359]], "Sr": [[9.46, 7.469, 9.833], [10.002, 0.998, 9.775], [1.623, 5.676, 3.049]], "Zr": [[0.051, 10.018, 0.951], [7.537, 6.554, 6.645], [11.175, 5.271, 6.011], [3.908, 3.286, 8.081], [10.402, 4.523, 0.591], [1.684, 7.37, 0.085], [2.977, 9.65, 9.492], [6.934, 6.161, 1.01], [3.716, 10.39, 5.846], [7.606, 1.569, 1.238], [5.955, 9.293, 7.597], [8.99, 10.185, 6.929], [2.607, 2.836, 4.944], [1.404, 9.148, 3.932], [1.983, 1.583, 10.956]]}}, "run_times": ["melt and quench on the learned potential PET-MAD-S 1.6 (with VASP's single points, to correct its pressure), 6 runs (97 to 103 atoms): 5,021 to 14,292 s each on 4 vCPUs (AMD EPYC).", "r²SCAN+rVV10 relaxation in VASP, 6 runs (97 to 103 atoms): 516 to 1,241 s each on 16 vCPUs (AMD EPYC, Intel Xeon).", "r²SCAN response to a field in VASP, 4 runs (100 to 102 atoms): 1,589 to 3,477 s each on 16 vCPUs (AMD EPYC, Intel Xeon).", "r²SCAN+rVV10 force constants in VASP, 4 runs (100 to 102 atoms): 981 to 1,672 s each on 16 vCPUs (AMD EPYC, Intel Xeon).", "r²SCAN+rVV10 elastic constants in VASP, 6 runs (97 to 103 atoms): 1,091 to 3,600 s each on 16 vCPUs (AMD EPYC, Intel Xeon).", "HSE06 levels in VASP, 4 runs (100 to 102 atoms): 513 to 661 s each on 16 vCPUs (AMD EPYC, Intel Xeon).", "r²SCAN optical spectrum in VASP, 4 runs (100 to 102 atoms): 1,213 to 1,770 s each on 16 vCPUs (AMD EPYC, Intel Xeon)."]}